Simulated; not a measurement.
{"formula": "CrAsSe4", "space_group": "C2/m", "property": "magnetic ground state among collinear orders", "method": {"name": "r²SCAN+rVV10", "program": "dft", "known_error": "On metals of V to Ni other than oxides and halides in our tests, it told rightly whether a magnet has a net moment or is an antiferromagnet in 82 of 96, made strong magnets' net moments 14% too large on average, and gave moments to 13 of 22 that have no magnetic order. Its competing phases and elements may have used one too. Put on one zero, their energies agreed within 0.13 meV per atom in nine of ten, but about one magnetic run in fifty ended in another state."}, "notes": ["The moments are spins alone, and a site's is that within a sphere whose radius is about 0.4 of its atom's shortest bond.", "A label such as Se1 counts that element's sites, in the structure's order.", "The polarisation is averaged over about 0.1 eV.", "Moments that are too large can reverse the polarisation's sign, as they do in iron.", "In our tests, without rVV10, r²SCAN made most magnetic metals' net moments too large, a few by over half. A weak moment can be several times too large, and even a large one may not be real.", "Without a U, r²SCAN+rVV10 can turn an insulating sulfide or selenide with moments into a metal, as r²SCAN did GaV₄S₈ in our tests, though most such metals had no gap in HSE06 either."], "caution": "Some of these results are doubtful; see the notes after them.", "structure": {"cell": {"a": 13.144, "b": 3.542, "c": 6.365, "beta": 117.61}, "sites": [["Cr", "2a", 0, 0, 0], ["As", "2d", 0, 0.5, 0.5], ["Se", "4i", 0.1265, 0, 0.8033], ["Se", "4i", 0.3791, 0, 0.7179]], "relaxed_in": "r²SCAN+rVV10", "starting_structure": "a calculated one from the Alexandria database"}, "values": {"magnetic_order": "ferromagnetic", "kind_of_order_is_decided_in_this_method": false, "net_moment_μB_per_formula_unit": 2.27, "magnetisation_T": 0.2, "site_moments_μB": {"Cr": 2.66, "Se1": -0.05, "Se2": -0.19}, "spin_polarisation_at_fermi_level_percent": 20, "list_of_orders": [{"order": "parallel spins", "energy_meV_per_magnetic_atom": 0}, {"order": "spins opposed in none of the Cr–Cr pairs at 3.53 Å, none at 6.39 Å and half at 6.80 Å", "energy_meV_per_magnetic_atom": 3.6}, {"order": "spins opposed in none of the Cr–Cr pairs at 3.53 Å, none at 6.39 Å and all at 6.80 Å", "energy_meV_per_magnetic_atom": 7.1}, {"order": "spins opposed in half of the Cr–Cr pairs at 3.53 Å, none at 6.39 Å and 3/4 at 6.80 Å", "energy_meV_per_magnetic_atom": 42}, {"order": "spins opposed in all of the Cr–Cr pairs at 3.53 Å, all at 6.39 Å and half at 6.80 Å", "energy_meV_per_magnetic_atom": 83}]}, "ground_state": {"method": "r²SCAN+rVV10", "program": "dft", "energy_above_hull_meV_per_atom": 56}, "notes_on_the_results": {"notes": ["By their coarse meshes of k-points, the list's energies can be several meV off.", "The magnetic order is undecided, since the lowest states are too close to rank with confidence. One of them has opposed spins and no net moment, and the values are for another.", "This is the lowest state found from 14 collinear starts. The list's distances and energies, per Cr, are from rougher runs with fewer k-points, on the structure relaxed from parallel spins. With the two compared states relaxed and with the full k-points, the best other state of short period lies 3.6 meV per Cr higher. An order that turns over less often, as with two layers up and two down, lies closer to parallel spins, at +1.8 meV per Cr with the full k-points, but isn't counted as the best other state. The list leaves out further states, from +45 up."]}}